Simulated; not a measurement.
{"formula": "GdFeSb3", "space_group": "Pbcm", "property": "relaxed structure and formation energy", "method": {"name": "r²SCAN", "program": "dft", "known_error": "On magnetic metals in our tests, it missed measured formation enthalpies by 0.08 eV per atom and volumes by 2% on average. Its competing phases and elements may have used any of our builds. Put on one zero, their energies agreed within 0.13 meV per atom in nine of ten, but about one magnetic run in fifty ended in another state."}, "notes": ["A learned potential took the relaxation's first steps, and DFT finished it. No distortion of lower symmetry was looked for, except any that an order of spins or orbitals brings, so the crystal may be unstable against one.", "The values with spin–orbit coupling rest on a further run, with no atom moved and the spins started along c. All the others leave it out.", "The hull is built from a list of measured and predicted phases of these elements, in the same method. Most of those were relaxed by a learned potential and then loosely by DFT, which in a few left the potential's cell as it was.", "In our tests the cohesive energies of 22 transition metals missed by 0.4 eV per atom on average, and a compound carries its elements' errors in proportion.", "The states at the Fermi level are averaged over about 0.1 eV.", "A label such as Gd1 counts that element's sites, in the structure's order.", "Our list of phases has no other structure of this formula, so none was compared.", "r²SCAN puts the magnetic metals Cr, Fe and Co too low in energy beside many of their compounds, so one that has been made can seem unstable, most of all where that element is among its competing phases. In our tests, the formation energies of CoSb, Co₂P, Zr₂Co, HfCo₂, FeGe, FeSi and Cr₃Si lay about 0.1 to 0.2 eV per atom above measured ones, but those of Pt's alloys with Cr or Fe (CrPt₃, FePt, FePt₃ and Fe₃Pt) lay about as far below.", "r²SCAN can give a metal moments that are too large, or that the real one lacks, and can choose the wrong order."], "values": {"formation_energy_eV_per_atom": -0.482, "energy_above_hull_meV_per_atom": 58, "cohesive_energy_eV_per_atom": 3.75, "band_gap_eV": 0.0, "states_at_fermi_level_per_eV_per_atom": 0.37, "unenhanced_sommerfeld_coefficient_mJ_per_K2_per_mol_of_atoms": 0.88, "density_g_per_cm3": 7.98, "volume_Å3_per_atom": 24.06, "magnetic_order": "antiferromagnetic", "kind_of_order_is_decided_in_this_method": true, "net_moment_μB_per_formula_unit": 0.0, "formation_energy_with_spin_orbit_eV_per_atom": -0.482, "band_gap_with_spin_orbit_eV": 0.0, "states_at_fermi_level_with_spin_orbit_per_eV_per_atom": 0.38, "dimensions_of_bonding": 3, "is_polar": false, "nearest_neighbours_Å": {"Fe–Fe": 2.53, "Fe–Sb": 2.61, "Sb–Sb": 3.0, "Gd–Sb": 3.18}, "neighbours": {"Gd1": "9 Sb at 3.18 to 3.46 Å", "Gd2": "9 Sb at 3.21 to 3.34 Å and 2 Fe at 3.29 Å", "Fe": "1 Fe at 2.53 Å, 6 Sb at 2.61 to 2.74 Å and 1 Gd at 3.29 Å", "Sb1": "4 Fe (2 at 2.72 and 2 at 2.74 Å), 5 Sb (2 at 3.22, 1 at 3.30 and 2 at 3.43 Å) and 1 Gd at 3.46 Å", "Sb2": "2 Fe at 2.70 Å (107° apart) and 4 Gd (2 at 3.21 and 2 at 3.26 Å)", "Sb3": "2 Fe at 2.67 Å (57° apart), 1 Sb at 3.06 Å and 4 Gd (2 at 3.18, 1 at 3.25 and 1 at 3.34 Å)", "Sb4": "4 Fe (2 at 2.61 and 2 at 2.64 Å), 1 Sb at 3.06 Å and 1 Gd at 3.22 Å", "Sb5": "4 Sb (1 at 3.00, 1 at 3.07 and 2 at 3.12 Å) and 4 Gd at 3.23 to 3.32 Å"}, "lowest_mixture_of_other_formulas": [{"formula": "GdSb", "space_group": "Fm-3m", "share_of_atoms": 0.4, "formation_energy_eV_per_atom": -1.351, "structure_is_from": "the Materials Project"}, {"formula": "Sb", "share_of_atoms": 0.4}, {"formula": "Fe", "share_of_atoms": 0.2}], "energy_above_that_mixture_meV_per_atom": 58}, "measured": ["Measured at 298 K: a = 12.470 Å, b = 6.135 Å and c = 12.064 Å (Phelan et al., Dalton Transactions, 2010; COD 7025929). The relaxed volume is 4.3% larger. In the measured cell, the relaxed fractional coordinates put every atom within 0.13 Å of its measured place. One Fe atom's nearest Fe in the measured crystal lies at 2.67 Å, and in the relaxed one those two lie 2.53 Å apart. One Gd atom's 2 nearest Fe in the measured crystal lie at a mean of 3.46 Å, and in the relaxed one the same atoms lie at a mean of 3.63 Å. Either the calculation or the measurement may be at fault, since published coordinates are often much less sure than the cell.", "Measured: volume 23.07 Å³/atom (298 K, diffraction)."], "structure": {"cell": {"a": 12.722, "b": 6.245, "c": 12.113}, "sites": [["Gd", "4c", 0.197, 0.25, 0], ["Gd", "4d", 0.1895, 0.7173, 0.25], ["Fe", "8e", 0.3987, 0.5493, 0.6454], ["Sb", "4c", 0.4687, 0.25, 0], ["Sb", "4c", 0.7281, 0.25, 0], ["Sb", "4d", 0.2723, 0.2248, 0.25], ["Sb", "4d", 0.4344, 0.5865, 0.25], ["Sb", "8e", 0.0032, 0.5143, 0.6234]], "relaxed_in": "r²SCAN", "before_relaxation": {"source": "a measured one from the Crystallography Open Database", "space_group": "Pbcm", "cell": {"a": 12.47, "b": 6.135, "c": 12.064}, "sites": [["Gd", "4c", 0.1992, 0.25, 0], ["Gd", "4d", 0.1924, 0.7219, 0.25], ["Fe", "8e", 0.3964, 0.5372, 0.6393], ["Sb", "4c", 0.4715, 0.25, 0], ["Sb", "4c", 0.7266, 0.25, 0], ["Sb", "4d", 0.2762, 0.2367, 0.25], ["Sb", "4d", 0.439, 0.6049, 0.25], ["Sb", "8e", 0.0032, 0.5126, 0.6236]]}}, "notes_on_the_results": {"notes": ["The formation energy is relative to ferromagnetic hcp Gd, ferromagnetic bcc Fe and rhombohedral Sb.", "The relaxed crystal is itself among the listed phases, and the Materials Project or the COD lists a sample in its space group."]}, "run_times": {"relaxation_and_ground_state": ["The learned potential PET-OMat, first guess at the structure, which DFT may not use (40 atoms): 11 s on 4 vCPUs (AMD EPYC).", "r²SCAN single point, 13 runs (40 atoms, spin-polarised): from 1.9 min (12 k-points) to 25 min (60 k-points, light settings) on 4 vCPUs, summing to 70 min.", "r²SCAN single point, 49 runs (spin-polarised): from 47 s to 8.5 min (both of those: 40 atoms, 60 k-points, light settings) on 16 vCPUs, summing to 2.3 h.", "r²SCAN single point, 18 runs (spin-polarised): from 5 s (80 atoms, 30 k-points, light settings) to 11 s (40 atoms, 60 k-points, light settings) on one H100 GPU, summing to 2.1 min.", "r²SCAN relaxation, 7 runs (40 atoms, spin-polarised): from 3.2 min (54 k-points, 8 steps) to 11 min (54 k-points, 9 steps) on 16 vCPUs, summing to 40 min.", "r²SCAN relaxation, 5 runs (spin-polarised): from 10 s (40 atoms, 108 k-points, 5 steps) to 19 s (80 atoms, 48 k-points, 5 steps) on one H100 GPU, summing to 71 s.", "r²SCAN single point with band energies (80 atoms, 48 k-points, bands at 44 k-points, spin-polarised): 9.8 min on 16 vCPUs (AMD EPYC).", "r²SCAN single point with density of states (80 atoms, 18 k-points, 144-point k-mesh for the density of states, spin-polarised): 3.8 min on 16 vCPUs (AMD EPYC).", "r²SCAN+SOC single point with density of states (80 atoms, 18 k-points, 144-point k-mesh for the density of states): 42 s on one H100 GPU.", "Together these used 56 vCPU-hours and 4.0 min of an H100."]}}